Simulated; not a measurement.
{"formula": "PrP2", "space_group": "P2_1/c", "property": "orbital make-up of the electronic states", "method": {"name": "r²SCAN, with Löwdin's projections of the states", "program": "our DFT code", "known_error": "In our tests on 61 crystals, our DFT code and VASP agreed within 0.05 eV on a centre and 1 point on a share nine times in ten, but another choice of orbitals often changes a share by 10 to 60% of itself, and typically moves a centre by 0.1 eV, or by 0.3 for an early metal's d and 0.7 for a metal's p."}, "notes": ["Our DFT code projects the states on free atoms' orbitals, made orthogonal by Löwdin's method, and our own script averages over energy, so counts and shares are approximate.", "A shell's centre is the mean energy of the middle 80% of its filled states, over all its element's atoms, and its marks are the means around their 10% and 90% points. Its count includes its share of the bonds, so a formally empty shell has one too.", "Energies are from the Fermi level, and states are counted down to −17 eV. A shell may have gaps between its marks, so its centre is a mean and needn't be a level. Weight in a distant band can pull a mark far out, and the centre too.", "Densities of states are of both spins, and are converged to about 5%, except beside narrow peaks and in dips. Those at the Fermi level are averaged over about 0.1 eV, so beside a steep edge they take in its tail.", "The rest of the states lies in shells that aren't named, such as most elements' outer s, or in no orbital, as between the atoms. Most metals' empty p shells aren't projected on, so their neighbours' counts and shares take in part of that weight.", "The d shell of Pr is wide enough to take in part of the neighbours' states, so its weight in the filled states and at the Fermi level can be too high.", "The remaining notes are on the crystal's structure and ground state.", "Pr is calculated as trivalent, with its 4f electrons held in the core, so their moment and levels are left out. Its PAW file is pslibrary's, regenerated with an added f projector that was set by agreement with VASP."], "caution": "The crystal's structure or ground state is in some doubt; see the notes after the results.", "values": {"filled_shells": {"Pr 5d": {"electrons_per_atom": 2.1, "centre_eV": -3.06, "lower_mark_eV": null, "upper_mark_eV": -0.9}, "P 3p": {"electrons_per_atom": 3.6, "centre_eV": -3.19, "lower_mark_eV": -7.2, "upper_mark_eV": -1.1}}, "states_at_the_fermi_level_per_eV_per_atom": 0.035, "mean_states_per_eV_per_atom_in_ranges_from_the_fermi_level": {"−1.5 to 0 eV": 0.42, "−0.3 to 0 eV": 0.037, "0 to 0.3 eV": 0.039, "0 to 1.5 eV": 0.24}, "shares_at_the_fermi_level_percent": {"P 3p": 47, "Pr 5d": 45, "the rest": 8}, "states_at_the_fermi_level_per_eV_per_atom_of_its_element": {"Pr 5d": 0.048, "P 3p": 0.025}}, "structure": {"cell": {"a": 4.074, "b": 6.634, "c": 10.229, "beta": 105.35}, "sites": [["Pr", "4e", 0.0798, 0.1846, 0.3577], ["P", "4e", 0.3073, 0.6205, 0.4544], ["P", "4e", 0.4662, 0.1629, 0.6615]], "relaxed_in": "r²SCAN", "starting_structure": "a calculated one from the Materials Project"}, "ground_state": {"method": "r²SCAN", "program": "our DFT code", "energy_above_hull_meV_per_atom": 17, "magnetic_order_without_4f_moments": "none"}, "notes_on_the_results": {"notes": ["Part of Pr 5d lies far down, among the s bands, which pull its lower mark down to −9.3 eV, so that isn't given as a value.", "Within 1.5 eV of the Fermi level the density of states, per eV and atom and averaged over about 0.1 eV, is highest (0.74) at −1.25 eV. Within 1.5 eV of the Fermi level it is lowest (0.026) at −0.05 eV.", "The remaining notes are on the crystal's structure and ground state.", "Learned potentials relaxed some other structures of this formula and put them higher, and DFT didn't calculate them, so one may still be lower.", "The ground state's bands, in r²SCAN, touch or overlap only slightly, and that functional can close a real gap."]}, "run_times": {"this_property": ["Our DFT code, r²SCAN single point with density of states (12 atoms, 216 k-points, 1,120-point k-mesh for the density of states): 34 s on 16 vCPUs (AMD EPYC)."]}}